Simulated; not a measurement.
{"material": "amorphous W₇₆Si₂₄", "nominal_atomic_percent": {"Si": 24.0, "W": 76.0}, "how_its_cells_were_made": "The learned potential PET-MAD-S 1.6 cooled 6 melts of about 100 atoms (starting temperature 3000 to 3500 K) at 33 to 39 K/ps, with its pressure corrected to DFT's, to 45% of their starting temperature, and then to 300 K in a few ps. VASP, in r²SCAN at one k-point, without spin, then relaxed each glass's atoms and volume at 0 K. So fast a quench leaves more disorder than a real glass has, and the composition may really crystallise or unmix.", "cell": "Number 3 of 6. One cell's values scatter about the glass's.", "atoms_in_the_cell": {"Si": 24, "W": 76}, "structure": {"method": "A learned potential's quench, relaxed in r²SCAN by VASP.", "cubic_cell_side_angstrom": 11.546, "positions_angstrom": {"Si": [[7.49, 1.97, 2.2], [8.17, 7.83, 10.92], [9.09, 3.61, 1.39], [0.86, 3.64, 7.49], [7.88, 10.32, 6.87], [8.52, 2.96, 6.49], [10.12, 0.6, 0.8], [3.58, 6.37, 8.63], [2.7, 0.09, 10.45], [10.09, 8.59, 3.72], [5.75, 4.58, 9.23], [6.83, 0.56, 9.72], [6.13, 9.39, 8.08], [11.14, 1.53, 3.91], [4.27, 1.26, 6.76], [10.87, 7.0, 7.65], [2.08, 10.2, 8.54], [3.73, 10.29, 3.42], [7.72, 4.95, 5.01], [0.54, 9.23, 11.2], [5.19, 9.88, 1.1], [4.94, 3.76, 4.31], [1.88, 4.32, 0.71], [5.96, 4.95, 0.38]], "W": [[10.49, 7.7, 1.39], [2.65, 10.74, 5.8], [0.48, 3.9, 4.66], [5.81, 8.81, 3.36], [7.89, 7.19, 3.29], [0.93, 5.64, 2.61], [10.42, 4.67, 8.96], [10.59, 7.09, 10.27], [2.38, 10.24, 1.07], [2.81, 5.76, 4.41], [5.87, 3.44, 6.8], [11.08, 9.34, 8.89], [3.77, 9.0, 10.59], [11.43, 10.63, 4.64], [1.74, 5.93, 6.89], [9.8, 2.46, 10.76], [7.73, 0.16, 0.49], [11.22, 10.2, 1.9], [0.15, 0.26, 10.41], [3.94, 1.2, 4.28], [6.86, 1.79, 4.69], [8.41, 6.01, 0.99], [7.63, 5.45, 7.47], [2.49, 3.15, 3.11], [4.46, 11.09, 8.67], [9.9, 5.45, 3.31], [3.93, 3.37, 11.17], [3.84, 6.15, 11.04], [5.0, 2.4, 2.05], [5.09, 2.13, 9.15], [9.59, 9.88, 11.01], [0.14, 6.96, 4.98], [6.91, 2.76, 11.35], [2.1, 1.4, 8.22], [10.24, 4.84, 6.22], [3.66, 7.87, 2.09], [4.71, 5.79, 6.51], [9.48, 0.68, 5.87], [8.02, 9.9, 4.47], [0.95, 2.82, 10.27], [9.11, 11.43, 8.84], [6.41, 7.9, 6.04], [5.46, 6.3, 3.94], [1.44, 5.31, 9.84], [8.0, 9.33, 1.63], [1.67, 7.81, 9.27], [10.94, 4.95, 0.25], [6.94, 4.43, 2.68], [8.42, 8.28, 8.46], [3.68, 8.25, 5.04], [9.02, 0.21, 3.05], [9.19, 3.01, 3.96], [3.02, 3.47, 5.96], [3.86, 8.58, 7.59], [10.04, 9.32, 6.44], [0.13, 11.3, 7.38], [5.49, 10.62, 5.68], [1.27, 1.51, 5.7], [8.14, 5.41, 10.02], [10.64, 2.01, 8.07], [6.8, 0.93, 7.19], [4.86, 0.56, 0.0], [7.9, 2.87, 8.93], [1.17, 8.74, 6.61], [11.49, 2.74, 1.72], [3.3, 3.85, 8.53], [5.91, 7.16, 9.22], [1.56, 7.13, 0.51], [5.96, 7.46, 0.66], [6.12, 11.46, 2.88], [2.31, 1.61, 0.89], [8.95, 7.11, 5.69], [4.03, 5.18, 2.06], [1.74, 0.28, 3.09], [6.6, 9.7, 10.49], [1.45, 8.72, 3.44]]}}, "density": {"method": "The volume that VASP's r²SCAN gave after the learned potential's quench.", "known_error": "Against 31 measured amorphous metals it was 3% high on average, and its root-mean-square error in a change was 9%.", "g_per_cm3": 15.8}, "resistivity": {"method": "Calculated by the Kubo–Greenwood formula, in r²SCAN without spin, by our plane-wave PAW DFT code, at 500 eV on a shifted 3×3×3 mesh. The formula's delta function is broadened to a half-width of 0.1 eV at 1/e of its height. The conductivity is averaged over the axes. The structure is VASP's relaxed one, with no thermal motion, so the temperature enters only by the Fermi function. Spin–orbit coupling, localisation beyond the cell, and a real sample's impurities, voids and surfaces are left out.", "known_error": "It narrowly missed our bar on 93 measured amorphous metals with under 40% of Mn, Fe and Co. It was about 10% low on average, and the root-mean-square error of the logarithm was 26% (32% among films), against 53% for one constant. By a split made afterwards, the 71 that are based on transition metals give 21% against 28%, with 83% of clearly different pairs in the right order, where our bar is 85%. All ten that measure over 300 µΩ cm came out at 0.4 to 0.7 of that. Only one of the 93 held nitrogen, and none was a boride or phosphide of an early transition metal.", "at_300_k_microohm_cm": 169.0, "at_other_broadenings_microohm_cm": {"0.05 eV": 189.0, "0.2 eV": 168.0, "0.4 eV": 163.0}, "notes_on_the_results": {"cautions": ["Among the checked alloys that were calculated at 100 to 200 µΩ cm, one constant did as well as this method (22%), so a small difference from another such alloy may not be real."]}}, "density_of_states": {"method": "Our sums over the same levels, in r²SCAN without spin, by our plane-wave PAW DFT code, each broadened by exp(−x²/s²) with s = 0.15 eV, and counting both spins.", "known_error": "It wasn't checked against measurements. A measured Sommerfeld coefficient is larger than the bare one, by the electrons' coupling to vibrations and spins.", "at_the_fermi_level_per_ev_and_atom": 0.53}, "run_times": ["r²SCAN ground state and Kubo–Greenwood sums in our DFT code (100 atoms): 177 s on 16 vCPUs (AMD EPYC)."]}